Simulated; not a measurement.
{"formula": "PrSbO4", "space_group": "P2_1/c", "property": "Bader charges", "method": {"name": "r²SCAN, with Bader's analysis of the density", "program": "our DFT code", "known_error": "In our tests on ten compounds of lanthanides with 4f in the core, our DFT code's charge on the lanthanide was 0.03 to 0.08 e higher than VASP's, and no other element's differed by more."}, "notes": ["Sites are numbered by element in the order of the structure's list, and are given only where an element's atoms differ by 0.05 e or more.", "A Bader charge is not an oxidation state: in a salt it's usually smaller, and in an alloy it also counts how the atoms share the space.", "Our own script averages the atoms' charges, and gives any maximum of the density on a bond between two like atoms of a non-metal or metalloid to those atoms.", "The values leave out spin–orbit coupling.", "The remaining notes are on the crystal's structure and ground state.", "Pr is calculated as trivalent, with its 4f electrons held in the core, so their moment and levels are left out. Its PAW file is pslibrary's, regenerated with an added f projector that was set by agreement with VASP.", "Pr's filled 4f level can really lie above the anions' bands, and narrow the gap greatly.", "The gap in r²SCAN is usually too narrow, unless a real 4f level lies inside it.", "The ground state's values with spin–orbit coupling are our DFT code's without it, plus the changes that VASP finds in r²SCAN, since our DFT code can't add it with our PAW files that hold 4f electrons in the core."], "caution": "The crystal's structure or ground state is in some doubt; see the notes after the results.", "values": {"mean_charges_e": {"Pr": 2.28, "Sb": 3.08, "O": -1.34}, "charges_of_unlike_sites_e": {"O1": -1.36, "O2": -1.36, "O3": -1.33, "O4": -1.3}, "mean_basin_volumes_Å3": {"Pr": 17.0, "Sb": 9.1, "O": 13.8}}, "structure": {"cell": {"a": 7.696, "b": 5.564, "c": 7.724, "beta": 100.81}, "sites": [["Pr", "4e", 0.1532, 0.2262, 0.4014], ["Sb", "4e", 0.3361, 0.7322, 0.1999], ["O", "4e", 0.1212, 0.5246, 0.1735], ["O", "4e", 0.1721, 0.5052, 0.6321], ["O", "4e", 0.333, 0.6472, 0.9467], ["O", "4e", 0.4412, 0.0872, 0.7936]], "relaxed_in": "r²SCAN", "starting_structure": "a calculated one from the Materials Project"}, "ground_state": {"method": "r²SCAN", "program": "our DFT code", "energy_above_hull_meV_per_atom": 0, "magnetic_order_without_4f_moments": "none"}, "notes_on_the_results": {"notes": ["The remaining notes are on the crystal's structure and ground state.", "Only estimates put some other structures of this formula higher, so one may still be lower. They rest partly on a stored DFT result in our DFT code's r²SCAN+rVV10, shifted by a fit to the scale of our DFT code's r²SCAN, and partly on a structure that a learned potential relaxed, and DFT didn't."]}, "run_times": {"this_property": ["Our DFT code, r²SCAN single point with Bader charges (24 atoms, 120 k-points): 27 s on 16 vCPUs (AMD EPYC)."]}}